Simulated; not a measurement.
{"formula": "Rb4CaCd3Cl12", "space_group": "Im-3m", "property": "electric field gradients and quadrupole couplings", "method": {"name": "r²SCAN+rVV10", "program": "dft", "known_error": "In our tests on 74 crystals, 83 quadrupole couplings of various elements lay typically 10% from the measured ones, and within 25% four times in five, though small ones can be far off."}, "notes": ["The gradients are for atoms at rest. Vzz is the tensor's principal value of largest size. A coupling is the size of eQVzz/h, for the isotope's tabulated quadrupole moment Q (Stone, IAEA, INDC(NDS)-0833, 2021). A site's number counts its element's sites in the structure's order.", "The remaining notes are on the crystal's structure and ground state.", "The gap of a halide in r²SCAN+rVV10 is typically 25 to 35% too narrow, by our tests."], "structure": {"cell": {"a": 10.427}, "sites": [["Rb", "8c", 0.25, 0.25, 0.25], ["Ca", "2a", 0, 0, 0], ["Cd", "6b", 0, 0.5, 0.5], ["Cl", "12d", 0.25, 0, 0.5], ["Cl", "12e", 0.2541, 0, 0]], "relaxed_in": "r²SCAN+rVV10", "starting_structure": "a calculated one from the Alexandria database"}, "values": {"sites": {"Rb": {"Vzz_1e21_V_per_m2": 0.4, "asymmetry": 0.0, "isotope": "87Rb", "quadrupole_coupling_size_MHz": 1.3, "highest_NQR_line_MHz": 0.65}, "Ca": {"Vzz_1e21_V_per_m2": 0.0}, "Cd": {"Vzz_1e21_V_per_m2": -2.02, "asymmetry": 0.0}, "Cl1": {"Vzz_1e21_V_per_m2": 11.4, "asymmetry": 0.0, "Vzz_axis": "along ⟨100⟩ (towards a neighbouring Cd)", "isotope": "35Cl", "quadrupole_coupling_size_MHz": 22.5, "highest_NQR_line_MHz": 11.3}, "Cl2": {"Vzz_1e21_V_per_m2": 7.44, "asymmetry": 0.0, "Vzz_axis": "along ⟨100⟩ (along its bonds to Ca and Cd)", "isotope": "35Cl", "quadrupole_coupling_size_MHz": 14.7, "highest_NQR_line_MHz": 7.35}}}, "ground_state": {"method": "r²SCAN+rVV10", "program": "dft", "energy_above_hull_meV_per_atom": 24, "magnetic_order": "none"}, "notes_on_the_results": {"notes": ["By Löwdin's projections, Cl1's p orbital along the axis of Vzz holds 1.82 electrons, and the two across it 1.96 each on average; Cl2's p orbital along the axis of Vzz holds 1.81 electrons, and the two across it 1.93 each on average. These counts move charge from anions to cations, so they compare only between sites with like neighbours, and to about 0.03 electron. In our tests an imbalance of under 0.2 electron followed the gradient poorly."]}, "run_times": {"this_property": ["r²SCAN+rVV10 single point with electric field gradients (20 atoms, 4×4×4 k-mesh): 29 s on 4 vCPUs (Intel Xeon).", "r²SCAN+rVV10 single point (20 atoms, 4×4×4 k-mesh): 36 s on 4 vCPUs (Intel Xeon).", "Together these used 4.3 vCPU-minutes."]}}